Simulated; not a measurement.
{"formula": "Cs2MgCl4", "space_group": "Pnma", "property": "electronic permittivity and Born charges", "method": {"name": "HSE06 perturbation theory, with the ions held, on the structure from r²SCAN+rVV10", "program": "dft", "known_error": "In our tests of HSE06 on 19 crystals without moments, the electronic permittivity was typically 2% from the measured one, and at worst 35% too low."}, "notes": ["The indices and the reflectance, at normal incidence, hold well below the gap and above the vibrations, and the polarisability is by Clausius and Mossotti's relation. A single permittivity is a mean over directions, and the single index and the reflectance follow from the mean electronic permittivity. The principal indices are listed lowest first, and the birefringence is their spread.", "Tensors have x along a and y in the plane of a and b, and a Born tensor is that of the atom at its site's listed position, with a row for each direction of the field. An element's sites are numbered in the structure's order.", "The structure's stability wasn't tested in HSE06.", "The remaining notes are on the crystal's structure and ground state.", "A real form can lie above another if it is made at high pressure or temperature. DFT can also misrank two forms, as r²SCAN puts rutile above anatase, and hcp Co above bcc.", "The gap of a halide in r²SCAN+rVV10 is typically 25 to 35% too narrow, by our tests."], "caution": "The crystal's structure or ground state is in some doubt; see the notes after the results.", "structure": {"cell": {"a": 9.783, "b": 7.346, "c": 12.96}, "sites": [["Cs", "4c", 0.0234, 0.25, 0.1749], ["Cs", "4c", 0.3628, 0.25, 0.9046], ["Mg", "4c", 0.2673, 0.25, 0.5776], ["Cl", "4c", 0.0032, 0.25, 0.9015], ["Cl", "4c", 0.1881, 0.25, 0.4087], ["Cl", "8d", 0.1722, -0.0049, 0.6534]], "relaxed_in": "r²SCAN+rVV10", "starting_structure": "a measured one from the Crystallography Open Database"}, "values": {"electronic_permittivity": 2.45, "refractive_index": 1.56, "principal_refractive_indices": [1.558, 1.56, 1.574], "birefringence": 0.016, "reflectance_below_the_gap": 0.048, "electronic_polarisability_Å3_per_formula_unit": 18.1, "electronic_permittivity_tensor": [[2.48, 0, 0], [0, 2.43, 0], [0, 0, 2.43]], "born_charges_e": [{"site": "Cs1", "mean": 1.3, "tensor": [[1.38, 0, -0.01], [0, 1.21, 0], [-0.02, 0, 1.3]]}, {"site": "Cs2", "mean": 1.31, "tensor": [[1.36, 0, -0.01], [0, 1.32, 0], [0, 0, 1.25]]}, {"site": "Mg", "mean": 1.79, "tensor": [[1.84, 0, 0.03], [0, 1.79, 0], [0.03, 0, 1.73]]}, {"site": "Cl1", "mean": -1.1, "tensor": [[-1.42, 0, 0], [0, -0.92, 0], [0, 0, -0.95]]}, {"site": "Cl2", "mean": -1.1, "tensor": [[-1.0, 0, -0.13], [0, -0.96, 0], [-0.13, 0, -1.34]]}, {"site": "Cl3", "mean": -1.1, "tensor": [[-1.08, -0.09, 0.07], [-0.1, -1.22, 0.19], [0.06, 0.19, -1.0]]}]}, "ground_state": {"method": "r²SCAN+rVV10", "program": "dft", "energy_above_hull_meV_per_atom": 30, "magnetic_order": "none"}, "notes_on_the_results": {"notes": ["The remaining notes are on the crystal's structure and ground state.", "Another structure of this formula, one built by analogy with a form of Cs₂CaCl₄, in space group I4/mmm, lies 28 meV per atom below the crystal."]}, "run_times": {"this_property": ["HSE06 single point (28 atoms, 4 k-points): 20 s on 16 vCPUs (AMD EPYC).", "HSE06 DFPT permittivity and Born charges with their ground state (28 atoms, 4 k-points, further k-points of its own for the field's response): 1.8 min on 32 vCPUs (AMD EPYC).", "Together these used 61 vCPU-minutes."]}}